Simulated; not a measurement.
{"title": "HF breaking the Si–Si chain bond of (*Si)(*SiH)₂SiH, with H₂O as the proton's relay, on Si(110), with one H on each top Si atom", "sort": "cleavage of a chain bond", "process": "chemical etching, by neutral molecules or atoms in a vacuum, with no ions, light or solvent", "equation": "(*Si)(*SiH)₂SiH + HF(g) + H₂O(g) → (*Si)(*SiH)SiHF + *SiH₂ + H₂O(g)", "notation": "A star marks an atom that is bound to the rest of the solid, a dot a dangling bond, and (g) one molecule or atom in the gas.", "surface": "Si(110), with one H on each top Si atom.", "molecules": ["HF, hydrogen fluoride", "H₂O, water"], "series": [{"series": "A molecule breaks one of a surface atom's bonds (the proton's relay: H₂O; the surface: Si(110), with one H on each top Si atom; the site: 1; the bond: to *SiH (a chain bond); the atom's end groups: H; the atom's bonds to the solid: 3)", "what_changes": "the etchant", "here": "HF"}, {"series": "A molecule breaks one of a surface atom's bonds (the etchant: HF; the surface: Si(110), with one H on each top Si atom; the site: 1; the bond: to *SiH (a chain bond); the atom's end groups: H; the atom's bonds to the solid: 3)", "what_changes": "the proton's relay", "here": "H₂O"}, {"series": "A molecule breaks one of a surface atom's bonds (the etchant: HF; the proton's relay: H₂O; the surface: Si(110), with one H on each top Si atom; the site: 1; the atom's end groups: H; the atom's bonds to the solid: 3; the kind of bond: one to the solid)", "what_changes": "the bond", "here": "to *SiH (a chain bond)"}, {"series": "A molecule breaks one of a surface atom's bonds (the etchant: HF; the proton's relay: H₂O; the surface: Si(110), with one H on each top Si atom; the site: 1; the bond: to *SiH (a chain bond); the atom's bonds to the solid: 3)", "what_changes": "the atom's end groups", "here": "H"}, {"series": "A molecule breaks one of a surface atom's bonds (the etchant: HF; the proton's relay: H₂O; the atom's end groups: H; the atom's bonds to the solid: 3; the kind of bond: one to the solid)", "what_changes": "the surface and its site, and where an atom has unlike bonds the one that breaks", "here": "Si(110), with one H on each top Si atom; site 1; (*Si)(*SiH)₂SiH; bond to *SiH (a chain bond)"}], "method": {"slab": "The slab was cut from the bulk crystal, with 5 atomic layers and an H-capped back. The lowest layer and its H are held. For this record DFT relaxed all but the 24 held atoms of the slab's 84 (Si₆₀H₂₄), in a periodic cell of 11.53 by 10.87 Å at 90° (1.25 nm²) that is 25 Å high. The cell's sides and the held atoms' places were set beforehand, with our DFT code, another plane-wave PAW code.", "dft": "Plane-wave PAW DFT in VASP 6.6.1, with a cutoff of 500 eV, a 2×2 mesh of k-points shifted from Γ by 0.5 and 0.5 of a step, Gaussian smearing of 0.01 eV and a dipole correction. Each gas is one molecule in a box, at the same cutoff. The PAW datasets are VASP's F_GW_new, H_GW, O_GW_new and Si, whose projectors are applied in real space on slabs. Structures were converged on r²SCAN+rVV10's own forces, to 0.03 eV/Å unless a doubt says otherwise, by our optimiser, in which a learned potential only chooses the next point. Each energy is then a single point from a fresh start, with its total moment held at a whole number. Where a closed shell on a slab had orbitals that polarise easily, or a narrow gap, a start with opposed moments was tried too, and a triplet if that won, if the gap was narrow or, in r²SCAN+rVV10, if one atom had filled and empty levels close together. A molecule with a small gap was tried at other total moments. Other methods began from r²SCAN+rVV10's moments, and on a slab kept an open shell's total. The lowest state is given, and that search can miss a lower one. The values in HSE06-D3(BJ), rev-vdW-DF2 and RPBE are such single points on r²SCAN+rVV10's structures, and not those methods' own minima or saddles. RPBE has no dispersion term, so can put a state that dispersion binds, as it does a large adsorbed molecule, far too high. Short launches in RPBE start each run, seed its spins, and print the charges of r²SCAN+rVV10's orbitals, which they then hold still. Their energies and forces, of which VASP can warn, aren't used. HSE06's exact exchange is on VASP's coarser grid (PRECFOCK = Fast), which by an estimate puts about 1% of such cases off by 0.02 to 0.05 eV, or over 10% of a small value.", "search": "Paths were searched with the potential PET-MAD (PET-MAD-S 1.6, learned from r²SCAN without spin), with D3(BJ) added. From 2 choices of reacting atoms it relaxed 162 poses with the bonds half made, tried to climb from 15 of them to saddles, and drove the bonds from 16 other starts, and found 4 paths, repeats included. 4 of the lowest paths were then tried in DFT. The record gives one that runs downhill from the gas if there is one, and otherwise the lowest, preferring those without side reactions. Each saddle has a negative curvature in DFT, and was followed down on both sides. A lower path, or another reaction altogether, may exist. Any barrier between the gas and the path's start wasn't searched for in DFT. Beside those counts, a second search from 29 new starts, with another learned potential, offered DFT two further paths. The lowest product was also sought by a second search, from new starts.", "clusters": "A value “on a cluster” is the slab's in HSE06-D3(BJ), plus the named method's less HSE06-D3(BJ)'s on H17FOSi6, which is cut from each structure around the reacting atoms, with H on its 10 cut bonds. A gas is its own cluster. Those runs are PySCF's, all-electron and scalar-relativistic (X2C), with density fitting and no counterpoise correction. The functionals are in x2c-TZVPPall with added diffuse functions, and the VV10 and rVV10 terms are evaluated on densities that were converged without them. CCSD(T) is on restricted Hartree–Fock orbitals in x2c-TZVPPall, with a frozen core, and without the empty natural orbitals that MP2 and HSE06 hardly fill. MP2 adds those orbitals and the step to x2c-QZVPPall with diffuse functions, without extrapolating. Whatever the cluster leaves out, such as most of a molecule's binding by dispersion, stays the hybrid's. As a test of the cut, the change from r²SCAN+rVV10 to HSE06-D3(BJ) in the barrier differs by 0.02 eV between cluster and slab, or 1% of that value. In six steps of deposition, ωB97M-V's values on a cluster lay a mean 0.07 eV (6%) from its values on the whole slab in our DFT code, mostly binding more, and 0.19 eV (25%) for one adsorption.", "zero_point_terms": "They are harmonic, from the vibrations of 15 atoms at and around the reacting bonds, with all the others held. DFT's are from central differences of 0.03 Å, which soften the turning of an X–H, so that a free H₂'s or HF's reads up to about 200i cm⁻¹. "}, "known_errors": ["Where 17 saddles from the same search were set against experiments, mostly for small molecules on silicon and metals, r²SCAN+rVV10's energy from the gas was off by 0.38 eV on average (70% of their mean size), and too low in 16. Against seven measured activation energies of eliminations from silanes, halodisilanes and germanes in the gas, r²SCAN+rVV10 with zero-point terms was off by 0.18 eV on average (8%), and missed our mark on the changes between like reactions (0.28 eV off, or about 100% of their mean size). On those molecules ωB97M-V (7%) and CCSD(T) (5%) met our marks. The highest step of one atom's removal didn't predict the measured activation energies of eight whole etches of Si and SiO₂, and missed our mark. Three of those, all by halogens or their atoms, had a stage for which no path to a stable product was found, and the other five were off by 0.8 eV on average (about 80%). These checks, and any counts of repeated searches, are from calculations in our DFT code, another code. The quickest 26 of 28 steps that were searched afresh in both codes had the same sort of outcome, though in one a search found only a part of the path. Their r²SCAN+rVV10 barriers and other energies differed by a mean 0.018 eV (under 2%), and by at most 0.05 eV but for two reaction energies (0.13 and 0.28 eV), whose searches probably found different products. The other 2 weren't compared.", "In a random 44 steps with a whole barrier, a harder search from another seed moved that by a mean 0.04 eV (3%), and lowered no highest saddle by over 0.05 eV, but in two it found only a barrier 0.3 or 0.5 eV (5 or 48%) higher. Of eight with a partial or stray path, it lowered one by 1.05 eV (75% of those barriers' mean). Of 11 with no barrier, it gave a saddle in one. ", "Energies are electronic ones, extrapolated to no smearing, with no zero-point, thermal or entropy terms and no spin–orbit coupling. They hold for this slab and coverage, and the slab's size wasn't varied for this case."], "doubts": ["Some of these results are doubtful; see the notes after them."], "reacting_bonds": {"mechanism_searched": "The reacting Si atom gains F, and the Si atom from which it parts gains H. The proton goes by way of H₂O, which takes it and gives up one of its own.", "site_and_mechanism": "by a relay", "bonds_to_form": ["Si49–F85", "O87–H86", "Si56–H88"], "bonds_to_break": ["F85–H86", "O87–H88", "Si49–Si56"]}, "outcome": "One saddle was found on the path.", "values": [{"quantity": "barrier", "definition": "The energy of the saddle less that of the path's start.", "eV": {"r²SCAN+rVV10": 1.96, "CCSD(T) on a cluster": 2.45, "HSE06-D3(BJ)": 2.22, "rev-vdW-DF2": 1.86, "RPBE": 2.19, "ωB97M-V on a cluster": 2.31}, "agreement": "The slab's 3 methods with dispersion span 0.36 eV, or 18% of r²SCAN+rVV10's value.", "zero_point_term_to_add_eV": {"r²SCAN+rVV10": -0.08}}, {"quantity": "saddle's energy from the gas", "definition": "The energy of the saddle less that of the reactants apart. It's negative where the saddle lies below the gas's level.", "eV": {"r²SCAN+rVV10": 1.24, "CCSD(T) on a cluster": 1.88, "HSE06-D3(BJ)": 1.57, "rev-vdW-DF2": 1.21, "RPBE": 1.94, "ωB97M-V on a cluster": 1.67}, "agreement": "The slab's 3 methods with dispersion agree on the sign, and span 0.36 eV, or 29% of r²SCAN+rVV10's value. RPBE, without dispersion, has the same sign as r²SCAN+rVV10.", "zero_point_term_to_add_eV": {"r²SCAN+rVV10": 0.06}}, {"quantity": "reverse barrier", "definition": "The energy of the saddle less that of the path's end.", "eV": {"r²SCAN+rVV10": 1.65, "CCSD(T) on a cluster": 2.24, "HSE06-D3(BJ)": 1.82, "rev-vdW-DF2": 1.52, "RPBE": 1.65, "ωB97M-V on a cluster": 2.16}, "agreement": "The slab's 3 methods with dispersion span 0.30 eV, or 18% of r²SCAN+rVV10's value.", "zero_point_term_to_add_eV": {"r²SCAN+rVV10": -0.03}}, {"quantity": "adsorption energy", "definition": "The energy of the path's start less that of the reactants apart. It's negative where the gas binds, before it reacts. Only places near the reacting sites were searched.", "eV": {"r²SCAN+rVV10": -0.71, "CCSD(T) on a cluster": -0.57, "HSE06-D3(BJ)": -0.65, "rev-vdW-DF2": -0.65, "RPBE": -0.26, "ωB97M-V on a cluster": -0.64}, "agreement": "The slab's 3 methods with dispersion agree on the sign, and span 0.06 eV, or 8% of r²SCAN+rVV10's value. RPBE, without dispersion, has the same sign as r²SCAN+rVV10.", "zero_point_term_to_add_eV": {"r²SCAN+rVV10": 0.14}}, {"quantity": "reaction energy", "definition": "The energy of the products apart less that of the reactants apart. It's negative where the step releases energy. The surface after was relaxed from this path's end, and may not be in its lowest form.", "eV": {"r²SCAN+rVV10": -0.22, "CCSD(T) on a cluster": -0.19, "HSE06-D3(BJ)": -0.07, "rev-vdW-DF2": -0.14, "RPBE": 0.31, "ωB97M-V on a cluster": -0.31}, "agreement": "The slab's 3 methods with dispersion agree on the sign, and span 0.15 eV, or 68% of r²SCAN+rVV10's value. RPBE, without dispersion, has the opposite sign to r²SCAN+rVV10.", "zero_point_term_to_add_eV": {"r²SCAN+rVV10": 0.05}}, {"quantity": "reaction energy before anything leaves", "definition": "The energy of the path's end less that of the reactants apart.", "eV": {"r²SCAN+rVV10": -0.41, "CCSD(T) on a cluster": -0.36, "HSE06-D3(BJ)": -0.25, "rev-vdW-DF2": -0.31, "RPBE": 0.29, "ωB97M-V on a cluster": -0.48}, "agreement": "The slab's 3 methods with dispersion agree on the sign, and span 0.16 eV, or 39% of r²SCAN+rVV10's value. RPBE, without dispersion, has the opposite sign to r²SCAN+rVV10.", "zero_point_term_to_add_eV": {"r²SCAN+rVV10": 0.08}}, {"quantity": "desorption energy of what leaves", "definition": "The energy of the products apart less that of the path's end. It includes the surface's relaxation afterwards, and no barrier to it was searched for.", "eV": {"r²SCAN+rVV10": 0.19, "CCSD(T) on a cluster": 0.17, "HSE06-D3(BJ)": 0.18, "rev-vdW-DF2": 0.18, "RPBE": 0.03, "ωB97M-V on a cluster": 0.17}, "agreement": "The slab's 3 methods with dispersion agree on the sign, and span 0.01 eV, or 5% of r²SCAN+rVV10's value.", "zero_point_term_to_add_eV": {"r²SCAN+rVV10": -0.04}}], "rate_constants": {"about": "log₁₀ of rates in s⁻¹ over one saddle at one site, by harmonic transition-state theory. Each takes its method's energies, and r²SCAN+rVV10's quantum vibrations of the atoms that the zero-point terms cover, with those under 50 cm⁻¹ raised to that. The spread is that of the methods with dispersion. It isn't the whole error, since tunnelling, other paths, anharmonic motion and the other atoms' entropy are left out. None is given where a barrier is too low for the theory, or from a molecule that the method binds by under 3kT. They haven't been checked against measurements, and aren't rates of growth or etching.", "tables": [{"of": "From the path's start over the saddle. The molecule can desorb instead, so this doesn't rank gases by how readily they react.", "rates": [{"celsius": 25, "log10_per_second": {"r²SCAN+rVV10": -20.9, "CCSD(T) on a cluster": -29.2, "HSE06-D3(BJ)": -25.3, "rev-vdW-DF2": -19.2, "RPBE": -24.9, "ωB97M-V on a cluster": -26.8}, "spread_in_decades": 10.0}, {"celsius": 250, "log10_per_second": {"r²SCAN+rVV10": -7.5, "CCSD(T) on a cluster": -12.3, "HSE06-D3(BJ)": -10.0, "rev-vdW-DF2": -6.6, "RPBE": null, "ωB97M-V on a cluster": -10.9}, "spread_in_decades": 5.7}, {"celsius": 600, "log10_per_second": {"r²SCAN+rVV10": -0.5, "CCSD(T) on a cluster": -3.3, "HSE06-D3(BJ)": -2.0, "rev-vdW-DF2": 0.1, "RPBE": null, "ωB97M-V on a cluster": -2.5}, "spread_in_decades": 3.4}]}, {"of": "Backwards from the path's end over the saddle. The molecule can desorb instead, so this doesn't rank gases by how readily they react.", "rates": [{"celsius": 25, "log10_per_second": {"r²SCAN+rVV10": -16.6, "CCSD(T) on a cluster": -26.6, "HSE06-D3(BJ)": -19.5, "rev-vdW-DF2": -14.3, "RPBE": null, "ωB97M-V on a cluster": -25.1}, "spread_in_decades": 12.3}, {"celsius": 250, "log10_per_second": {"r²SCAN+rVV10": -5.1, "CCSD(T) on a cluster": null, "HSE06-D3(BJ)": -6.7, "rev-vdW-DF2": -3.8, "RPBE": null, "ωB97M-V on a cluster": null}}]}]}, "notes": ["A separate search over sites and conformers found no product of this equation alone that lies more than 0.05 eV below this path's."], "states": {"about": "All of these are r²SCAN+rVV10's, unless a key names another method. An atom's number is its place in the cell, and a bonded neighbour is any atom within about 1.3 times the sum of the covalent radii, which at a saddle can be a mere contact. Energies count from the surface before the step, with any arriving gas far away. An imaginary wavenumber is from DFT's curvature along a direction that the optimiser's model gave, so its size is roughly a lower limit. Stiff vibrations are the harmonic ones above 1300 cm⁻¹, of the atoms around the reacting bonds alone. A slab's gap and edges are those of the whole thin slab at its k-points, surface states and underside included, so they aren't the material's own. Those points omit Γ, so they can overstate even the slab's gap, and serve only to compare states. Where a molecule has no bound empty level, its LUMO is a state of its box. The dipole is the whole cell's, and is positive where its positive end is on top. Bader's charges are left out where their basins were doubtful, and on a slab with covalent bonds between like atoms, where their signs can mislead. Hirshfeld's are on another scale, and are usually several times smaller. ", "in_order": [{"state": "the surface before the step", "is": "a minimum", "lengths_Å": {"Si49–Si56": 2.34}, "stiff_vibrations_per_cm": [2144, 2145, 2147, 2151], "bonded_neighbours_Å": {"Si49": "H73 1.49, Si56 2.34, Si58 2.34, Si46 2.35", "Si56": "H80 1.49, Si49 2.34, Si53 2.34, Si38 2.35"}, "hirshfeld_charges_e": {"Si49": 0.07, "Si56": 0.07}, "gap_eV": {"r²SCAN+rVV10": 2.07, "HSE06-D3(BJ)": 2.51}, "band_edges_from_the_vacuum_eV": {"r²SCAN+rVV10": {"highest_filled": -5.31, "lowest_empty": -3.23}, "HSE06-D3(BJ)": {"highest_filled": -5.54, "lowest_empty": -3.03}}, "dipole_e_Å": 0.0}, {"state": "the first arriving gas", "is": "a molecule of HF", "lengths_Å": {"F85–H86": 0.92}, "stiff_vibrations_per_cm": [4055], "bonded_neighbours_Å": {"F85": "H86 0.92", "H86": "F85 0.92"}, "hirshfeld_charges_e": {"F85": -0.22, "H86": 0.22}, "homo_lumo_gap_eV": {"r²SCAN+rVV10": 9.72, "HSE06-D3(BJ)": 10.73}}, {"state": "the second arriving gas", "is": "a molecule of H₂O", "lengths_Å": {"O87–H88": 0.96}, "stiff_vibrations_per_cm": [1629, 3778, 3882], "bonded_neighbours_Å": {"O87": "H88 0.96, H89 0.96", "H88": "O87 0.96"}, "hirshfeld_charges_e": {"O87": -0.31, "H88": 0.15}, "homo_lumo_gap_eV": {"r²SCAN+rVV10": 7.19, "HSE06-D3(BJ)": 7.95}}, {"state": "the path's start", "is": "a minimum", "energy_eV": -0.71, "lengths_Å": {"Si49–F85": 3.2, "O87–H86": 1.62, "Si56–H88": 3.36, "F85–H86": 0.95, "O87–H88": 0.97, "Si49–Si56": 2.35}, "stiff_vibrations_per_cm": [1630, 2086, 2165, 2168, 2173, 3336, 3695, 3804], "bonded_neighbours_Å": {"Si49": "H73 1.49, Si58 2.34, Si56 2.35, Si46 2.35", "Si56": "H80 1.49, Si53 2.34, Si49 2.35, Si38 2.35", "F85": "H86 0.95", "H86": "F85 0.95", "O87": "H89 0.96, H88 0.97", "H88": "O87 0.97"}, "hirshfeld_charges_e": {"Si49": 0.07, "Si56": 0.06, "F85": -0.24, "H86": 0.12, "O87": -0.21, "H88": 0.15}, "gap_eV": {"r²SCAN+rVV10": 2.07, "HSE06-D3(BJ)": 2.51}, "dipole_e_Å": -0.22}, {"state": "the saddle", "is": "a saddle", "energy_eV": 1.24, "lengths_Å": {"Si49–F85": 1.76, "O87–H86": 0.99, "Si56–H88": 1.79, "F85–H86": 1.68, "O87–H88": 1.41, "Si49–Si56": 2.53}, "angles_deg": {"H86–F85–Si49": 99, "Si56–Si49–F85": 91, "F85–H86–O87": 137, "H88–O87–H86": 91, "O87–H88–Si56": 146, "Si49–Si56–H88": 52}, "imaginary_wavenumber_per_cm": 1019, "stiff_vibrations_per_cm": [1581, 2078, 2146, 2159, 2165, 3358, 3670], "bonded_neighbours_Å": {"Si49": "H73 1.50, F85 1.76, Si58 2.34, Si56 2.53, Si46 2.54", "Si56": "H80 1.49, H88 1.79, Si53 2.35, Si38 2.40, Si49 2.53", "F85": "Si49 1.76", "H86": "O87 0.99", "O87": "H89 0.97, H86 0.99", "H88": "Si56 1.79"}, "hirshfeld_charges_e": {"Si49": 0.14, "Si56": 0.09, "F85": -0.22, "H86": 0.15, "O87": -0.15, "H88": 0.04}, "gap_eV": {"r²SCAN+rVV10": 1.83, "HSE06-D3(BJ)": 2.27}, "dipole_e_Å": 0.09}, {"state": "the path's end", "is": "a minimum", "energy_eV": -0.41, "lengths_Å": {"Si49–F85": 1.63, "O87–H86": 0.96, "Si56–H88": 1.48, "F85–H86": 1.97, "O87–H88": 4.57, "Si49–Si56": 3.57}, "stiff_vibrations_per_cm": [1633, 2160, 2173, 2191, 2199, 2225, 3746, 3853], "bonded_neighbours_Å": {"Si49": "H73 1.48, F85 1.63, Si58 2.35, Si46 2.35", "Si56": "H88 1.48, H80 1.49, Si38 2.32, Si53 2.34", "F85": "Si49 1.63", "H86": "O87 0.96", "O87": "H89 0.96, H86 0.96", "H88": "Si56 1.48"}, "hirshfeld_charges_e": {"Si49": 0.23, "Si56": 0.12, "F85": -0.15, "H86": 0.11, "O87": -0.31, "H88": -0.08}, "gap_eV": {"r²SCAN+rVV10": 2.05, "HSE06-D3(BJ)": 2.48}, "dipole_e_Å": -0.07}, {"state": "the surface after the step", "is": "a minimum", "lengths_Å": {"Si49–F85": 1.62, "Si56–H88": 1.48, "Si49–Si56": 3.57}, "stiff_vibrations_per_cm": [2157, 2165, 2189, 2206, 2223], "bonded_neighbours_Å": {"Si49": "H73 1.48, F85 1.62, Si46 2.35, Si58 2.35", "Si56": "H88 1.48, H80 1.49, Si38 2.32, Si53 2.34", "F85": "Si49 1.62", "H88": "Si56 1.48"}, "hirshfeld_charges_e": {"Si49": 0.23, "Si56": 0.12, "F85": -0.18, "H88": -0.08}, "gap_eV": {"r²SCAN+rVV10": 2.06, "HSE06-D3(BJ)": 2.49}, "band_edges_from_the_vacuum_eV": {"r²SCAN+rVV10": {"highest_filled": -5.42, "lowest_empty": -3.37}, "HSE06-D3(BJ)": {"highest_filled": -5.67, "lowest_empty": -3.18}}, "dipole_e_Å": -0.08}, {"state": "the leaving gas", "is": "a molecule of H₂O", "lengths_Å": {"O87–H86": 0.96}, "stiff_vibrations_per_cm": [1633, 3777, 3880], "bonded_neighbours_Å": {"H86": "O87 0.96", "O87": "H89 0.96, H86 0.96"}, "hirshfeld_charges_e": {"H86": 0.15, "O87": -0.31}, "homo_lumo_gap_eV": {"r²SCAN+rVV10": 7.2, "HSE06-D3(BJ)": 7.95}}]}, "structures": {"about": "Positions in Å of the reacting groups and the atoms that hold them, with the vacuum along +z. The minima and saddles are r²SCAN+rVV10's. The slab is periodic in its plane, so two bonded atoms may be printed a cell apart.", "the path's start": "Si38 3.85 6.79 12.96; Si46 5.77 2.73 12.95; Si49 5.78 4.08 14.87; Si53 1.92 4.10 14.84; Si56 3.85 5.43 14.88; Si58 7.69 5.43 14.89; H73 5.79 3.14 16.03; H80 3.82 6.30 16.09; F85 5.69 5.17 17.88; H86 5.01 4.52 18.02; O87 3.89 3.35 18.13; H88 3.16 3.47 17.52; H89 4.30 2.51 17.87", "the saddle": "Si38 3.89 6.72 12.98; Si46 5.74 2.90 13.09; Si49 5.94 4.12 15.31; Si53 1.81 4.04 14.80; Si56 3.76 5.35 14.94; Si58 7.77 5.52 14.86; H73 6.08 2.72 15.81; H80 3.61 6.29 16.09; F85 6.02 4.70 16.96; H86 4.77 3.78 17.63; O87 3.89 3.45 17.34; H88 4.10 3.99 16.05; H89 3.97 2.49 17.19", "the path's end": "Si38 3.78 6.87 12.90; Si46 5.78 2.67 12.97; Si49 6.31 3.55 15.09; Si53 1.99 4.11 14.89; Si56 3.57 5.84 14.97; Si58 7.71 5.43 14.91; H73 7.25 2.57 15.68; H80 3.00 6.83 15.91; F85 5.10 3.44 16.17; H86 4.01 2.74 17.66; O87 3.38 2.37 18.30; H88 4.95 5.60 15.47; H89 3.93 2.11 19.04"}, "notes_on_the_results": {"doubts": ["Another proposed path, which might be lower, came to nothing in DFT. It reacted in another way first."]}, "run_times": ["search for the step's paths with the learned potential PET-MAD and D3(BJ) (89 atoms): 3,901 s on 16 vCPUs (AMD EPYC).", "starts for a second search with the learned potential PET-MAD and D3(BJ) (89 atoms): 251 s on 8 vCPUs (AMD EPYC).", "searches for saddles and their ends with a learned potential, and not DFT (89 atoms): 68 s on one shared H100.", "single points on a second search's paths with the learned potential PET-MAD and D3(BJ) (89 atoms): 97 s on 4 vCPUs (AMD EPYC).", "search for the lowest product with the learned potential PET-MAD and D3(BJ), 2 runs (86 to 89 atoms): 193 to 272 s each on 16 vCPUs (AMD EPYC).", "first guesses at the step's saddles with the learned potential PET-MAD and D3(BJ) (86 atoms): 284 s on 16 vCPUs (AMD EPYC).", "relaxations with a learned potential, and not DFT (86 atoms): 29 s on one shared H100.", "checks of the proposed structures with the learned potential PET-MAD and D3(BJ) (86 atoms): 19 s on 8 vCPUs (AMD EPYC).", "single points of a molecule or a capped cluster in HSE06-D3(BJ), ωB97M-V, r²SCAN+rVV10, in a triple-zeta basis, in PySCF, 8 runs (2 to 25 atoms): 10 to 339 s each on 8 vCPUs (AMD EPYC).", "CCSD(T) of a molecule or a capped cluster in a triple-zeta basis, with MP2 in a quadruple-zeta one, in PySCF, 4 runs (2 to 20 atoms): 6 to 346 s each on 8 vCPUs (AMD EPYC).", "CCSD(T) of a molecule or a capped cluster in a triple-zeta basis, with MP2 in a quadruple-zeta one, in PySCF, 4 runs (22 to 25 atoms): 616 to 1,000 s each on 16 vCPUs (AMD EPYC, Intel Xeon)."]}